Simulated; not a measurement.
{"material": "amorphous Ta₃₉Si₃₇Hf₂₄ oxide", "family": "amorphous high-κ oxides", "design": {"base": "Ta", "second": "Si", "second_percent": 37, "third": "Hf", "third_percent": 24, "fourth": null, "fourth_percent": 0, "nitrogen": 0}, "nominal_atomic_percent": {"Hf": 7.51, "O": 68.7, "Si": 11.58, "Ta": 12.21}, "method": "One cell of this glass, which learned potentials quenched from the melt and DFT then relaxed. One cell's values scatter about the glass's. Springs kept the hot anions from pairing. So fast a quench leaves more disorder than a real glass has, and the composition may really crystallise or unmix. VASP then calculated the cells in r²SCAN+rVV10 at one k-point, without spin. A cell counts as relaxed if no force is over 0.15 eV/Å. A learned potential proposes how the ions follow a strain or a field, and directions in which it slides are pinned. That can leave one cell's modulus a fifth too high. The moduli are Voigt's averages, an upper bound. Neighbours are counted within 1.32 times the cation's usual distance to its three nearest anions, and their means are over the cations. The mean bond length averages each kind of bond's median. The formation energy is from the elements' crystals and molecules, whose runs had their own cutoff and k-meshes, with no correction. The electrons' responses are plain r²SCAN's. The spectrum is of independent electrons on a finer mesh, with the empty bands raised by HSE06's shift. Tauc's line is fitted where α is 30,000 to 200,000 per cm, and no gap is given where it ends well below the cells' lowest transitions. The index is at 633 nm, from ε∞ in a finite field, with that spectrum's dispersion.", "check_against_measurements": {"summary": "Against measurements on dense films and bulk glasses of oxides and oxynitrides, this method's mean error, and its root-mean-square error in a change, were: density 1% low and 5% (45 cases); Young's modulus 18% low and 21% (29 cases); index 1% high and 3% (34 cases); dielectric constant κ 3% low and 37% (76 cases); Tauc gap 13% low and 23% (31 cases, and 1 with no value). Over amorphous materials of all sorts, they were 1% high and 2% for 50 bond lengths, and 1% high and 13% for 53 coordination numbers. No formation energy or thermal conductivity was compared.", "properties": {"density": {"bar": "met", "least_change_taken_as_resolved": "12%"}, "Young's modulus": {"bar": "missed, with an error in a change of 21% (23% among films), against a bar of 11% and 64% for predicting no change", "least_change_taken_as_resolved": "26%"}, "refractive index": {"bar": "missed, with an error in a change of 4.1% among films, against a bar of 3.5% and 19% for predicting no change", "least_change_taken_as_resolved": "7%"}, "dielectric constant κ": {"bar": "missed, with an error in a change of 37% (45% among films), against a bar of 15% and 90% for predicting no change", "least_change_taken_as_resolved": "57%"}, "Tauc gap": {"bar": "missed, with an error in a change of 23%, against a bar of 9% and 39% for predicting no change", "least_change_taken_as_resolved": "26%"}, "mean bond length": {"bar": "missed, with an error in a change of 2.7% among films, against a bar of 2% and 22% for predicting no change", "least_change_taken_as_resolved": "4%"}, "mean coordination number": {"bar": "missed, with an error in a change of 13% (15% among films), against a bar of 10% and 69% for predicting no change", "least_change_taken_as_resolved": "17%"}}}, "atoms_in_the_cell": {"Hf": 8, "O": 70, "Si": 12, "Ta": 12}, "density_g_per_cm3": 5.656, "youngs_modulus_gpa": 55.058, "mean_coordination": 4.969, "mean_bond_length_angstrom": 1.872, "formation_energy_ev_per_atom": -3.119, "static_dielectric_constant": 9.128, "refractive_index": 1.813, "tauc_gap_ev": 5.002, "bulk_modulus_gpa": 36.549, "shear_modulus_gpa": 22.042, "electronic_dielectric_constant": 3.193, "hse06_gap_between_levels_at_gamma_ev": 5.157, "failures": [], "structure_from_the_learned_potential": {"cubic_cell_side_angstrom": 11.496, "positions_angstrom": {"Hf": [[9.117, 2.705, 9.429], [0.998, 5.94, 10.373], [3.134, 3.669, 7.245], [2.343, 10.979, 4.149], [1.953, 2.465, 2.136], [7.097, 5.967, 5.862], [7.564, 5.537, 9.448], [1.179, 6.028, 2.72]], "O": [[3.037, 5.403, 10.082], [5.642, 6.07, 8.997], [6.344, 10.438, 10.653], [9.644, 1.542, 3.009], [7.532, 8.313, 1.846], [2.847, 5.609, 6.98], [10.043, 9.063, 4.451], [1.865, 5.996, 0.783], [0.576, 10.388, 3.527], [4.77, 6.238, 0.114], [2.769, 11.171, 6.069], [9.436, 8.027, 6.704], [10.931, 6.805, 11.446], [1.943, 7.709, 9.905], [7.562, 9.382, 5.277], [6.514, 1.658, 1.431], [6.443, 7.554, 6.732], [3.91, 8.019, 8.116], [10.059, 9.45, 1.944], [2.823, 4.36, 2.358], [0.888, 3.996, 9.774], [8.062, 1.501, 5.282], [4.379, 3.03, 8.613], [0.37, 7.789, 2.981], [11.467, 2.803, 0.901], [1.406, 2.997, 6.585], [4.257, 10.584, 8.869], [8.345, 6.912, 4.683], [5.194, 9.935, 6.424], [2.812, 1.178, 3.289], [11.218, 6.487, 8.888], [8.843, 9.033, 11.249], [5.875, 3.073, 3.643], [8.82, 7.16, 9.028], [10.941, 5.089, 2.36], [1.577, 10.13, 10.873], [2.573, 3.176, 0.135], [11.132, 9.093, 9.569], [10.7, 4.743, 6.543], [1.158, 5.215, 4.658], [8.43, 1.284, 10.657], [4.746, 7.689, 2.104], [6.977, 3.505, 9.315], [6.641, 5.462, 2.289], [5.3, 8.124, 4.536], [5.399, 5.348, 4.975], [8.475, 3.62, 1.554], [1.743, 9.776, 8.226], [4.642, 8.589, 10.629], [7.907, 10.9, 1.289], [7.364, 6.455, 11.227], [8.855, 2.55, 7.496], [8.331, 5.473, 7.373], [2.097, 1.067, 9.855], [6.41, 1.604, 7.613], [3.446, 9.594, 3.372], [10.867, 1.785, 9.757], [5.146, 3.801, 0.818], [4.145, 3.112, 5.692], [0.528, 2.955, 3.463], [10.75, 1.799, 5.521], [0.318, 7.062, 6.393], [9.625, 3.617, 4.291], [6.792, 3.623, 6.038], [3.91, 11.094, 11.398], [9.269, 4.532, 9.971], [2.87, 6.984, 3.864], [5.745, 1.438, 10.258], [2.668, 8.498, 5.956], [1.62, 0.893, 0.752]], "Si": [[5.449, 3.76, 5.042], [5.815, 2.38, 8.973], [8.844, 8.379, 5.227], [4.789, 10.183, 10.337], [11.052, 9.18, 3.2], [6.103, 8.817, 5.763], [4.07, 8.114, 3.491], [8.574, 9.451, 1.312], [1.264, 9.179, 9.609], [2.376, 0.014, 11.1], [7.541, 2.255, 6.643], [9.45, 1.946, 4.555]], "Ta": [[7.006, 0.528, 11.49], [10.143, 6.406, 7.369], [9.947, 7.884, 10.327], [0.101, 3.561, 5.375], [3.496, 4.8, 0.534], [2.01, 6.775, 5.76], [6.575, 3.465, 1.955], [0.886, 2.342, 10.636], [4.174, 7.022, 9.627], [3.436, 9.847, 7.269], [10.213, 3.36, 2.285], [6.321, 6.939, 1.251]]}}, "structure_relaxed_by_dft": {"cubic_cell_side_angstrom": 11.407, "positions_angstrom": {"Hf": [[9.015, 2.623, 9.37], [1.015, 5.776, 10.164], [2.835, 3.789, 7.682], [2.368, 10.929, 4.129], [1.937, 2.432, 2.083], [6.957, 5.975, 5.834], [7.531, 5.453, 9.351], [1.204, 5.956, 2.63]], "O": [[3.077, 5.259, 9.842], [5.638, 5.991, 8.804], [6.389, 10.352, 10.635], [9.582, 1.513, 2.955], [7.525, 8.19, 1.87], [2.663, 5.697, 7.096], [10.026, 8.949, 4.369], [1.877, 5.883, 0.656], [0.613, 10.346, 3.481], [4.762, 6.132, 0.023], [2.712, 11.176, 6.055], [9.333, 8.077, 6.666], [10.895, 6.61, 11.303], [1.982, 7.543, 9.767], [7.539, 9.387, 5.112], [6.371, 1.576, 1.64], [6.435, 7.634, 6.667], [3.967, 8.021, 7.992], [10.058, 9.364, 1.87], [2.817, 4.32, 2.281], [1.125, 3.797, 9.378], [7.916, 1.559, 5.198], [4.281, 2.979, 8.743], [0.463, 7.743, 2.885], [11.377, 2.803, 0.775], [1.341, 3.031, 6.589], [4.322, 10.54, 8.797], [8.294, 6.847, 4.674], [5.156, 9.976, 6.256], [2.844, 1.199, 3.241], [11.166, 6.388, 8.738], [8.775, 8.932, 11.16], [5.512, 3.146, 3.762], [8.782, 7.08, 8.932], [10.858, 5.048, 2.308], [1.649, 9.892, 10.881], [2.56, 3.087, 0.061], [11.083, 8.968, 9.525], [10.571, 4.762, 6.4], [1.18, 5.19, 4.58], [8.401, 1.379, 10.823], [4.69, 7.654, 1.989], [6.917, 3.454, 9.289], [6.508, 5.423, 2.343], [5.316, 8.085, 4.426], [5.184, 5.423, 5.069], [8.302, 3.58, 1.634], [1.787, 9.705, 8.209], [4.688, 8.487, 10.501], [7.867, 10.787, 1.392], [7.36, 6.376, 11.133], [8.726, 2.54, 7.433], [8.231, 5.451, 7.295], [2.08, 0.889, 9.768], [6.291, 1.595, 7.575], [3.458, 9.563, 3.31], [10.789, 1.711, 9.603], [5.124, 3.707, 0.827], [3.921, 3.305, 6.052], [0.516, 2.918, 3.389], [10.639, 1.787, 5.473], [0.273, 7.085, 6.236], [9.532, 3.603, 4.206], [6.623, 3.663, 6.044], [3.941, 10.958, 11.351], [9.27, 4.455, 9.852], [2.885, 6.937, 3.794], [5.738, 1.401, 10.264], [2.668, 8.492, 5.875], [1.59, 0.827, 0.743]], "Si": [[5.153, 3.827, 5.207], [5.73, 2.337, 8.962], [8.79, 8.346, 5.151], [4.847, 10.097, 10.257], [11.039, 9.114, 3.136], [6.086, 8.847, 5.638], [4.058, 8.073, 3.41], [8.543, 9.345, 1.316], [1.302, 9.035, 9.555], [2.39, 11.311, 11.066], [7.397, 2.282, 6.584], [9.345, 1.938, 4.501]], "Ta": [[6.952, 0.547, 0.148], [10.037, 6.414, 7.238], [9.888, 7.756, 10.271], [0.11, 3.542, 5.317], [3.5, 4.708, 0.448], [1.993, 6.752, 5.689], [6.414, 3.403, 2.121], [0.91, 2.221, 10.479], [4.18, 6.959, 9.459], [3.445, 9.839, 7.194], [10.102, 3.323, 2.218], [6.284, 6.866, 1.231]]}}, "run_times": ["melt and quench on the learned potential PET-MAD-S 1.6 (with VASP's single points, to correct its pressure), 6 runs (96 to 102 atoms): 4,636 to 10,394 s each on 4 vCPUs (AMD EPYC, Intel Xeon).", "r²SCAN+rVV10 relaxation in VASP, 6 runs (96 to 102 atoms): 417 to 991 s each on 16 vCPUs (AMD EPYC).", "r²SCAN response to a field in VASP, 4 runs (96 to 102 atoms): 2,061 to 3,485 s each on 16 vCPUs (AMD EPYC).", "r²SCAN+rVV10 force constants in VASP, 4 runs (96 to 102 atoms): 797 to 1,098 s each on 16 vCPUs (AMD EPYC).", "r²SCAN+rVV10 elastic constants in VASP, 5 runs (96 to 102 atoms): 786 to 1,699 s each on 16 vCPUs (AMD EPYC, Intel Xeon).", "HSE06 levels in VASP, 4 runs (96 to 102 atoms): 161 to 320 s each on 16 vCPUs (AMD EPYC, Intel Xeon).", "r²SCAN optical spectrum in VASP, 4 runs (96 to 102 atoms): 556 to 878 s each on 16 vCPUs (AMD EPYC).", "r²SCAN response to a field in VASP (again, by damped steps, as the Born charges had missed their sum rule), 2 runs (96 atoms): 3,927 to 5,297 s each on 16 vCPUs (AMD EPYC).", "r²SCAN+rVV10 elastic constants in VASP, with no result: 1,281 s on 16 vCPUs (Intel Xeon)."]}